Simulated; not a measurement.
{"formula": "HgZnTe2", "space_group": "P-4m2", "property": "doping limits", "method": {"name": "r²SCAN+rVV10 supercells of the charged native defects, at one k-point, corrected for their size, and set against HSE06's band edges", "program": "VASP 6.6.1, with our DFT code for the band edges and the permittivity, and pydefect 0.10.1 for the correction", "known_error": "Where two crystals' limits differed by 0.75 eV or more, the one with the lower value had reached the higher measured carrier density in 26 of 26 p-type pairs, mostly against three oxides, and 36 of 47 n-type ones, and in wide gaps the limits can be too hopeful by 0.7 eV or more."}, "notes": ["A limit is the Fermi level at which the first of these native defects costs nothing, and says nothing of whether a dopant dissolves or is shallow.", "The remaining notes are on the crystal's structure and ground state.", "The ground state's two gaps alone don't show whether spin–orbit coupling has inverted the bands.", "Without spin–orbit coupling, a narrow gap in r²SCAN+rVV10 of a compound of Sb, Te, Hg or Tl can be too wide as well as too narrow.", "With spin–orbit coupling a gap in r²SCAN+rVV10 is usually too narrow, unless the bands are inverted, so it needn't be nearer the real one than the gap without."], "caution": "Some of these results are doubtful; see the notes after them.", "structure": {"cell": {"a": 4.439, "c": 6.341}, "sites": [["Hg", "1a", 0, 0, 0], ["Zn", "1c", 0.5, 0.5, 0.5], ["Te", "2g", 0, 0.5, 0.2717]], "relaxed_in": "r²SCAN+rVV10", "starting_structure": "a calculated one from the Materials Project"}, "values": {"host_band_gap_eV": 0.97, "p_type_limit_above_valence_band_eV": -0.44, "n_type_limit_below_conduction_band_eV": 0.04, "growth_for_these_limits": "the best for each doping"}, "ground_state": {"method": "r²SCAN+rVV10", "program": "our DFT code", "energy_above_hull_meV_per_atom": 11, "magnetic_order": "none"}, "notes_on_the_results": {"notes": ["The limits are from vacancies of Hg, Zn and Te; interstitial Hg, Zn and Te; the antisites Te on Hg, Te on Zn, Hg on Te and Zn on Te. Net charges are in brackets, with any spin. With its electrons paired, each is taken at its usual charges, or, if it has none, at growing charges of both signs, up to one that is too great for it, and beyond 4 only as far as its ions' full charges lead. Unpaired electrons are tried where one of those states has a level for them. A listed state needn't be the defect's stable one anywhere in the gap, and at a high charge may include carriers that the host traps beside it. The supercell has 48 atoms, and its images lie 11.8 Å apart. There, at one mean-value k-point, away from Γ, VASP relaxed 49 defect structures with PBEsol, and then, with r²SCAN+rVV10, each defect's best at each charge that it held. A relaxation stops, often at its first step in the second functional, once it is predicted to gain under 4 meV more in the first or 8 meV in the second, and that gain is counted. One that runs out of steps may have up to 50 meV left. The size correction (after Kumagai and Oba) uses a static permittivity of 14.2 to 17.1 by axis. Across a direct gap of only 0.54 eV that permittivity may be too large, and so the correction too small.", "Aligned by the mean electrostatic potential, HSE06's valence-band top lies 0.22 eV below r²SCAN+rVV10's, and its conduction-band bottom 0.24 eV above r²SCAN+rVV10's, whose gap is 0.51 eV with the supercell's settings. These values leave out spin–orbit coupling, which narrows the ground state's gap by 0.25 eV. The chemical potentials are bounded by the crystal's competing phases, calculated in our DFT code with r²SCAN+rVV10 at 0 K. Any lower form of its own formula is ignored. These energies put the crystal 11 meV per atom above its competing phases of other formulas, which is within the functional's error, so it is taken as level with them, which narrows the chemical potentials' range or fixes them.", "p-type limit: −0.44 eV, counted from the valence-band top into the gap, and so inside the band. Only with the Fermi level there would interstitial Zn (2+) cost nothing. This is with chemical potentials, counted from the elements at 0 K, of −0.32 eV for Hg, −1.07 eV for Zn and 0.00 eV for Te, in equilibrium with elemental Te, solid HgTe from the Materials Project and solid ZnTe from the Materials Project.", "In that growth, with the Fermi level at the valence-band top, the formation energies, in the order in which the donors would pin it, are 0.89 eV for interstitial Zn (2+), 1.09 eV for interstitial Hg (2+), 1.15 eV for Te on Zn (2+), 1.22 eV for Te on Hg (2+), 1.25 eV for Hg on Te (2+), 1.42 eV for the Te vacancy (2+), 1.16 eV for Te on Zn (+, spin 1/2), 1.27 eV for Te on Hg (+, spin 1/2), 3.03 eV for Zn on Te (2+), 1.91 eV for interstitial Hg (+, spin 1/2), 2.02 eV for Hg on Te (+, spin 1/2), 2.26 eV for interstitial Zn (+, spin 1/2) and 3.58 eV for Zn on Te (+, spin 1/2). Interstitial Zn (2+) has 4 Te at 2.71 Å, 4 Zn at 3.19 to 3.22 Å and 1 Hg at 3.28 Å.", "n-type limit: 0.04 eV, counted from the conduction-band bottom into the gap. With the Fermi level there, the Zn vacancy (2−) costs nothing. By HSE06's edges that is too near the edge to tell whether n-type doping is hindered. This is with chemical potentials, counted from the elements at 0 K, of 0.00 eV for Hg, −0.75 eV for Zn and −0.32 eV for Te, in equilibrium with elemental Hg, solid HgTe from the Materials Project and solid ZnTe from the Materials Project.", "In that growth, with the Fermi level at the conduction-band bottom, the formation energies, in the order in which the acceptors would pin it, are −0.09 eV for the Zn vacancy (2−), 0.03 eV for the Hg vacancy (2−), 1.51 eV for Hg on Te (2−), 2.45 eV for the Te vacancy (3−, spin 1/2), 0.85 eV for the Zn vacancy (−, spin 1/2), 2.58 eV for Hg on Te (3−, spin 1/2), 1.83 eV for the Te vacancy (2−), 3.77 eV for Hg on Te (4−), 1.00 eV for the Hg vacancy (−, spin 1/2), 4.52 eV for Zn on Te (4−), 3.71 eV for Zn on Te (3−, spin 1/2), 2.54 eV for Zn on Te (2−), 1.70 eV for Hg on Te (−, spin 1/2), 3.51 eV for interstitial Te (2−), 2.16 eV for the Te vacancy (−, spin 1/2), 2.73 eV for Zn on Te (−, spin 1/2) and 3.37 eV for interstitial Te (−, spin 1/2). Where a defect costs more at a greater charge, by these energies it never takes that charge with the Fermi level in the gap. Around the Zn vacancy (2−), its 4 nearest Te (at first 2.65 Å away) move about 0.2 Å inwards.", "Te on Hg (4+), Te on Hg (3+), Te on Zn (4+), Te on Zn (3+), Hg on Te (4+), Hg on Te (3+), Zn on Te (4+) and Zn on Te (3+) are left out, since each doesn't hold that charge here, and takes electrons from the valence band or from distant atoms. Whether a defect holds a charge was tested only in PBEsol or r²SCAN, so a state that is left out might be held with the Fermi level between r²SCAN's band edge and HSE06's. The p-type limit lies beyond r²SCAN's own band edge, so such a state could pin the Fermi level sooner. A hole or an electron in a wide orbital that is made of a band's own states is taken to move with that band's edge from r²SCAN to HSE06. The formation energies above include that change, which is 0.24 eV for interstitial Zn (+, spin 1/2), 0.22 eV for the Hg vacancy (−, spin 1/2), 0.22 eV for the Zn vacancy (−, spin 1/2), 0.48 eV for Hg on Te (4−), 0.24 eV for Hg on Te (3−, spin 1/2) and 0.24 eV for Zn on Te (3−, spin 1/2).", "The remaining notes are on the crystal's structure and ground state.", "Another structure of this formula, one built by analogy in space group I-42d, lies 8 meV per atom below the crystal."]}, "run_times": {"this_property": ["Our DFT code, r²SCAN single point, 2 runs (4 atoms): 7 s (72 k-points) and 8 s (294 k-points) on 4 vCPUs (AMD EPYC).", "Our DFT code, r²SCAN single point with band energies, 2 runs (4 atoms, 245 k-points): 7 s (bands at 3 k-points) and 15 s (bands at 100 k-points) on 4 vCPUs (AMD EPYC).", "Our DFT code, HSE06 single point (4 atoms, 108 k-points): 26 s on 16 vCPUs (Intel Xeon).", "Our DFT code, r²SCAN single point with band energies (4 atoms, 245 k-points, bands at 4 k-points): 8 s on 4 vCPUs (Intel Xeon).", "Our DFT code, r²SCAN DFPT Γ-point phonons, permittivity and Born charges with their ground state (4 atoms, 294 k-points, further k-points of its own for the field's response): 88 s on 16 vCPUs (Intel Xeon).", "pydefect, finite-size charge corrections, 79 runs: 1 to 4 s each on 4 vCPUs, summing to 2.8 min.", "Its runs, timed or not, include those on the perfect crystal, and any on an element, but not those behind its hull of competing phases."]}}